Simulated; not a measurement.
{"formula": "Sr2FeSbO6", "space_group": "P2_1/c", "property": "phonon spectrum", "method": {"name": "harmonic phonons by finite displacements in r²SCAN+U", "program": "The DFT code for the forces and phonopy 4.13 for the interpolation, with our own scripts for the force constants and sums", "known_error": "In our tests of r²SCAN on magnetic insulators, mostly with a U, the highest optical frequency at Γ, without any longitudinal shift, was typically 1% from the measured one and at worst 35% (17 crystals), and the entropy, which lacks the spins' part, up to 22% too low (4)."}, "notes": ["The force constants are from frozen waves at 8 distinct wavevectors, on a superlattice that is at least 11 Å across.", "Its magnetic state has less symmetry than its space group, as has any distortion that comes with it, which can split modes, and where it makes two kinds of one named point, the softer is listed.", "The LO–TO splitting is from Born charges and ε∞ found by perturbation theory with PBEsol+U, on the crystal as relaxed in PBEsol+U, with a U of 3.5 eV on Fe, so the longitudinal modes and the highest frequency are less sure than the rest.", "The sums over the modes are given whether or not the crystal survives to each temperature, and leave out anharmonicity, thermal expansion and the spins' part.", "An instability between the calculated wavevectors could be missed, as could a weak one to a uniform strain.", "The Debye temperature is that of a Debye spectrum with the same mean frequency, and can lie far from the usual one, which rests on the sound waves.", "The dispersion's lines are in the reciprocal axes of the conventional cell, and run from Γ up to the wave that doubles the primitive cell. A point with * is interpolated, which is least sure for the lowest branches, and can make a real mode imaginary. At ζ = 0 the longitudinal modes have their shift for that direction. The moments make some equivalent directions unlike. Each line is only one of those, and its indices don't say which.", "Wavevectors q are in the reciprocal axes of the conventional cell.", "The values leave out spin–orbit coupling.", "The remaining notes are on the crystal's structure and ground state.", "In our tests on oxides, the gap in r²SCAN with a U missed measured ones by 0.5 eV on average, and was about as often too wide as too narrow.", "r²SCAN+U can choose the wrong magnetic order, or give one to a crystal that really has none."], "values": {"has_imaginary_modes": false, "highest_frequency_cm-1": 764, "optical_frequencies_at_gamma_cm-1": [48, 67, 71, 96, 107, 119, 120, 121, 141, 141, 141, 142, 149, 149, 158, 163, 168, 179, 184, 227, 228, 241, 250, 251, 252, 254, 260, 269, 275, 284, 289, 298, 312, 316, 331, 336, 342, 346, 377, 393, 397, 402, 413, 437, 463, 518, 520, 523, 613, 614, 617, 623, 624, 631, 705, 744, 761], "frequencies_at_zone_boundary_cm-1": {"q = (0, 0, 1/2)": [47, 47, 77, 77, 96, 96, 118, 118, 119, 119, 125, 125, 135, 135, 154, 155, 158, 158, 160, 161, 181, 181, 230, 230, 248, 249, 250, 251, 264, 264, 265, 265, 286, 287, 304, 304, 331, 331, 344, 344, 384, 384, 405, 405, 421, 421, 449, 449, 520, 520, 562, 562, 615, 615, 628, 628, 722, 722, 758, 758], "q = (1/2, 0, 1/2)": [78, 78, 95, 95, 102, 103, 112, 112, 120, 120, 128, 129, 152, 152, 155, 156, 164, 165, 180, 180, 200, 200, 214, 214, 235, 236, 257, 257, 263, 263, 274, 275, 284, 284, 323, 323, 338, 338, 342, 342, 366, 366, 375, 375, 443, 443, 459, 459, 552, 553, 556, 556, 592, 592, 619, 619, 735, 735, 758, 758], "q = (1/2, 0, 0)": [78, 84, 86, 96, 96, 98, 108, 113, 117, 120, 121, 124, 151, 152, 154, 166, 176, 179, 181, 184, 206, 213, 216, 217, 221, 221, 254, 258, 261, 268, 272, 273, 288, 293, 308, 318, 340, 342, 350, 353, 353, 354, 370, 372, 447, 449, 450, 453, 554, 557, 560, 563, 589, 593, 596, 599, 742, 742, 764, 764], "q = (0, 1/2, 0)": [85, 85, 93, 93, 106, 107, 119, 119, 126, 126, 135, 135, 150, 150, 168, 169, 175, 175, 184, 184, 189, 189, 225, 225, 254, 254, 256, 256, 263, 263, 271, 272, 292, 292, 308, 309, 325, 325, 350, 350, 370, 370, 389, 389, 429, 429, 443, 444, 550, 550, 565, 565, 599, 599, 618, 618, 732, 732, 756, 757], "q = (0, 1/2, 1/2)": [86, 87, 95, 96, 100, 101, 109, 110, 122, 123, 124, 125, 160, 161, 166, 167, 179, 179, 188, 188, 213, 214, 222, 224, 250, 250, 254, 256, 259, 261, 265, 266, 282, 282, 297, 298, 349, 349, 358, 358, 364, 364, 377, 377, 433, 434, 435, 436, 557, 558, 565, 566, 594, 595, 599, 600, 740, 740, 762, 762], "q = (1/2, 1/2, 1/2)": [87, 89, 95, 96, 106, 107, 111, 111, 115, 115, 123, 124, 146, 146, 147, 148, 179, 179, 185, 186, 225, 225, 234, 236, 245, 246, 260, 261, 270, 271, 276, 276, 289, 289, 316, 317, 321, 322, 336, 337, 380, 381, 386, 386, 437, 438, 464, 465, 524, 525, 614, 615, 619, 619, 620, 622, 704, 705, 743, 743], "q = (1/2, 1/2, 0)": [100, 100, 102, 102, 109, 109, 110, 110, 117, 117, 121, 121, 161, 161, 163, 163, 187, 187, 194, 195, 195, 196, 230, 230, 243, 244, 250, 250, 270, 270, 285, 286, 307, 308, 318, 318, 325, 326, 350, 351, 358, 358, 368, 368, 451, 451, 453, 453, 549, 549, 575, 575, 617, 617, 619, 619, 724, 724, 745, 745]}, "dispersion_cm-1": {"(ζ, 0, 0)": {"ζ = 0": [0, 0, 0, 48, 67, 71, 96, 108, 119, 120, 121, 141, 141, 141, 143, 149, 152, 158, 168, 173, 179, 184, 227, 228, 241, 249, 251, 252, 260, 269, 274, 284, 287, 298, 312, 316, 317, 331, 337, 346, 377, 393, 397, 402, 413, 437, 440, 463, 518, 520, 523, 613, 614, 617, 624, 625, 705, 725, 744, 761], "ζ = 1/4*": [56, 60, 80, 96, 105, 107, 108, 113, 117, 120, 127, 132, 133, 139, 142, 147, 155, 161, 169, 186, 195, 207, 212, 220, 221, 238, 252, 257, 263, 269, 276, 282, 295, 301, 313, 316, 326, 329, 335, 339, 363, 379, 387, 396, 426, 448, 450, 455, 533, 537, 537, 591, 606, 607, 609, 616, 727, 735, 755, 762], "ζ = 1/2": [78, 84, 86, 96, 96, 98, 108, 113, 117, 120, 121, 124, 151, 152, 154, 166, 176, 179, 181, 184, 206, 213, 216, 217, 221, 221, 254, 258, 261, 268, 272, 273, 288, 293, 308, 318, 340, 342, 350, 353, 353, 354, 370, 372, 447, 449, 450, 453, 554, 557, 560, 563, 589, 593, 596, 599, 742, 742, 764, 764]}, "(0, ζ, 0)": {"ζ = 0": [0, 0, 0, 48, 67, 71, 96, 107, 119, 120, 123, 141, 141, 142, 149, 149, 158, 163, 165, 168, 179, 184, 227, 228, 246, 249, 251, 254, 254, 268, 275, 284, 289, 296, 312, 316, 319, 336, 342, 346, 377, 393, 396, 402, 413, 414, 437, 463, 518, 520, 523, 613, 614, 623, 624, 631, 705, 719, 744, 761], "ζ = 1/4*": [46, 56, 79, 97, 99, 100, 112, 116, 118, 123, 129, 132, 138, 142, 154, 154, 159, 164, 172, 172, 191, 199, 212, 227, 250, 251, 254, 260, 264, 267, 269, 288, 289, 302, 304, 308, 320, 332, 339, 358, 364, 380, 396, 405, 407, 423, 444, 455, 526, 535, 542, 588, 614, 615, 620, 622, 721, 725, 748, 761], "ζ = 1/2": [85, 85, 93, 93, 106, 107, 119, 119, 126, 126, 135, 135, 150, 150, 168, 169, 175, 175, 184, 184, 189, 189, 225, 225, 254, 254, 256, 256, 263, 263, 271, 272, 292, 292, 308, 309, 325, 325, 350, 350, 370, 370, 389, 389, 429, 429, 443, 444, 550, 550, 565, 565, 599, 599, 618, 618, 732, 732, 756, 757]}, "(0, 0, ζ)": {"ζ = 0": [0, 0, 0, 48, 67, 71, 96, 107, 119, 120, 121, 141, 141, 141, 143, 149, 158, 163, 166, 168, 179, 184, 227, 228, 241, 249, 251, 254, 260, 269, 274, 284, 289, 298, 311, 316, 318, 331, 342, 346, 377, 393, 397, 402, 413, 428, 437, 463, 518, 520, 523, 614, 614, 617, 624, 631, 705, 724, 744, 761], "ζ = 1/4*": [35, 42, 46, 71, 76, 96, 96, 109, 115, 116, 123, 135, 135, 138, 145, 154, 157, 160, 163, 166, 199, 201, 205, 218, 243, 250, 252, 255, 260, 264, 270, 280, 287, 302, 303, 308, 325, 331, 342, 345, 378, 390, 399, 408, 411, 433, 435, 459, 519, 522, 532, 597, 614, 616, 625, 630, 712, 725, 750, 760], "ζ = 1/2": [47, 47, 77, 77, 96, 96, 118, 118, 119, 119, 125, 125, 135, 135, 154, 155, 158, 158, 160, 161, 181, 181, 230, 230, 248, 249, 250, 251, 264, 264, 265, 265, 286, 287, 304, 304, 331, 331, 344, 344, 384, 384, 405, 405, 421, 421, 449, 449, 520, 520, 562, 562, 615, 615, 628, 628, 722, 722, 758, 758]}}, "density_of_states": {"bin_width_cm-1": 40, "percent_of_modes": [0, 2, 14, 10, 10, 7, 11, 7, 8, 6, 3, 4, 0, 4, 3, 6, 0, 0, 5, 1]}, "mean_frequency_cm-1": 316, "mean_frequency_by_element_cm-1": {"Sr": 132, "Fe": 249, "Sb": 252, "O": 399}, "debye_temperature_of_the_mean_frequency_K": 606, "widest_gap_cm-1": 73, "branch_groups": [{"branches": 48, "range_cm-1": [0, 465], "kinetic_energy_percent": {"O": 51, "Sr": 25, "Fe": 12, "Sb": 12}}, {"branches": 8, "range_cm-1": [518, 631], "kinetic_energy_percent": {"O": 96}}, {"branches": 4, "range_cm-1": [704, 764], "kinetic_energy_percent": {"O": 96}}], "zero_point_energy_meV_per_atom": 58.8, "vibrational_free_energy_meV_per_atom": {"50 K": 59, "100 K": 57, "200 K": 46, "298 K": 27, "600 K": -68, "1000 K": -250}, "vibrational_entropy_J_per_K_mol_atoms": {"50 K": 1.4, "100 K": 5.7, "200 K": 14.7, "298 K": 22.0, "600 K": 37.4, "1000 K": 49.7}, "isochoric_heat_capacity_J_per_K_mol_atoms": {"50 K": 3.5, "100 K": 9.4, "200 K": 16.6, "298 K": 20.1, "600 K": 23.4, "1000 K": 24.4}, "isochoric_specific_heat_at_298_K_J_per_g_K": 0.447, "mean_on_site_force_constant_N_per_m": {"Sr": 107, "Fe": 230, "Sb": 596, "O": 184}, "rms_displacement_along_one_axis_at_298_K_Å": {"Sr": 0.082, "Fe": 0.062, "Sb": 0.051, "O": 0.091}, "rms_displacement_along_one_axis_at_0_K_Å": {"Sr": 0.041, "Fe": 0.038, "Sb": 0.027, "O": 0.059}, "rms_displacement_by_axis_at_298_K_Å": {"Sr": {"a": 0.08, "b": 0.085, "c": 0.081}, "Fe": {"a": 0.062, "b": 0.062, "c": 0.062}, "Sb": {"a": 0.051, "b": 0.051, "c": 0.051}, "O": {"a": 0.088, "b": 0.094, "c": 0.089}}}, "structure": {"cell": {"a": 5.629, "b": 5.601, "c": 9.712, "beta": 125.43}, "sites": [["Sr", "4e", 0.2474, 0.0091, 0.7498], ["Fe", "2a", 0, 0, 0], ["Sb", "2d", 0.5, 0, 0.5], ["O", "4e", 0.2129, 0.2341, 0.4742], ["O", "4e", 0.2407, 0.738, 0.4742], ["O", "4e", 0.3019, 0.0032, 0.2523]], "relaxed_in": "r²SCAN+U (U = 2.5 eV on Fe)", "starting_structure": "a calculated one from the Alexandria database"}, "ground_state": {"method": "r²SCAN+U", "program": "dft", "energy_above_hull_meV_per_atom": 0, "magnetic_order": "antiferromagnetic"}, "notes_on_the_results": {"notes": ["The optical frequencies at Γ are without the shift of the longitudinal modes, which takes none above the highest.", "The zone's boundary is listed only where a wave doubles the cell. The softest mode there has 50% of its kinetic energy on O and 42% on Sr. O moves furthest.", "The forces are those of its calculated antiferromagnetic order at 0 K."]}, "run_times": {"this_property": ["r²SCAN+U single point, 289 runs (spin-polarised): from 32 s (40 atoms, 32 k-points) to 4.1 min (80 atoms, 16 k-points) on 16 vCPUs, summing to 8.3 h.", "PBEsol+U single point, 2 runs (40 atoms, spin-polarised): 17 s (16 k-points) and 82 s (90 k-points) on 16 vCPUs (Intel Xeon).", "PBEsol+U relaxation (40 atoms, 16 k-points, spin-polarised, 7 steps): 29 s on 16 vCPUs (Intel Xeon).", "PBEsol+U single point with band energies, 2 runs (40 atoms, 90 k-points, spin-polarised): 96 s (bands at 30 k-points) and 1.8 min (bands at 89 k-points) on 16 vCPUs (Intel Xeon).", "PBEsol+U DFPT permittivity and Born charges with their ground state (40 atoms, 36 k-points, further k-points of its own for the field's response, spin-polarised): 4.4 min on 16 vCPUs (Intel Xeon).", "phonopy, phonon spectrum and thermal properties from given force constants (20 atoms): 8 s on 4 vCPUs (AMD EPYC).", "phonopy, phonon density of states from given force constants (20 atoms): 4 s on 4 vCPUs (AMD EPYC).", "phonopy, phonon dispersion from given force constants (20 atoms): 2 s on 4 vCPUs (AMD EPYC).", "Together these used 135 vCPU-hours."]}}